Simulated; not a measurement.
{"film": "amorphous InGaZnO₄ (cooled at 270 K/ps)", "defect": "one added H", "method": "Plane-wave PAW DFT in VASP 6.6.1, with the potentials In_d, Ga_d_GW, Zn, O and H, at 450 eV, in a periodic amorphous cell of about 72 metal atoms, made self-consistent at the one k-point (¼, ¼, ¼). Each run begins with a rough one in PBEsol, which in a charged cell gives a BRMIX warning, as it starts from neutral atoms. Every run is a single point at a structure that r²SCAN relaxed in our DFT code, in a cell that a learned potential had quenched. A defect's structure is a minimum from a search about one site. It needn't be the lowest there, nor its charge the stable one. The cell has one defect for about 100 O, and a uniform background cancels any charge. Its O are matched to the perfect film's by the least movement, which also names any vacant site, and a distance from the defect is from the nearest of that site and its H. r²SCAN and LAK are meta-GGAs, and HSE06 is a screened hybrid. A quadrupole coupling, as NMR sees it, is C_Q = eQV_zz/h, where V_zz is the largest principal value in size of the electric field gradient at the nucleus, with the atoms at rest and no spin. η is that tensor's asymmetry, from 0 to 1, and near 1 the sign of C_Q means little. Q is 2.85783 for ²H, −25.58 for ¹⁷O, 772 for ¹¹⁵In, 107 for ⁷¹Ga and 122 for ⁶⁷Zn, in mb (Pyykkö, Mol. Phys. 116, 1328, 2018), the last good to 8%. The cores are frozen, so their polarisation is left out. The atoms described are any H, any hydroxyl's O, the nearest metal to any H on metal and, where electrons are trapped, the nearby metal or pair of metals whose spheres gain most s electrons in r²SCAN. Beside an H, those must also match the metals that hold the electrons in our DFT code. If that leaves no O or no metal, the most changed one is added, which is that within 4 Å whose 1s level the defect moves most, up or down. In, Ga and Zn count as bonded to O within 2.65, 2.35 and 2.5 Å, and to H within 2.45, 2.2 and 2.25, and H to O within 1.3.", "film's_making": "The film is modelled by 8 cubic, periodic and stoichiometric cells of 168 atoms, with no surface and no hydrogen of their own. A learned potential cooled each from a melt, at 270 K/ps from 1,900 to 700 K, at no pressure. r²SCAN relaxed the cells to zero pressure, though a cube keeps a shear stress of about 1 GPa, and aged them: it put a vacancy (neutral, and +2) or a proton at each O, or a hydride beside each metal atom, relaxed, undid that and relaxed again, and kept any form that was over 0.04 eV lower with no O–O or metal–metal bond. A wider search can still find lower ones. A sputtered or ALD film isn't made so, and its structure may differ.", "known_errors": "Against PySCF's r²SCAN with all electrons in 11 small molecules, the gradients at In, Ga and Zn were on average 10 to 12% too small with the usual potentials, and 2 to 4% with semicore ones, which free the next s and p shells. With either they were about 4% too small at O, and 3% too large at H. In four cells of amorphous InGaZnO₄, semicore potentials raised In's by 10%, Ga's by 9% and Zn's by 4%. No value here is corrected for that. In five defects' cells with the usual potentials, a cutoff of 600 eV or four k-points moved an element's in r²SCAN by under 1% on average. No larger cell was tried, and no second code has repeated a film.", "lab_check": "Against seven measured couplings of Zn, Ga and O in crystalline oxides and hydroxides, r²SCAN's median miss was 20%, which misses our bar of 15%, LAK's 20% and HSE06's 18%. r²SCAN's were 20 to 26% too small at three Ga, 43% at the one Zn, and up to 17% too large at three O. With semicore potentials, which we tried afterwards, its median miss was 18%. We found none at In or H, or in a film.", "series": "Quadrupole couplings: added H atoms in amorphous InGaZnO₄ (cooled at 270 K/ps)", "cell": {"name": "cell 2, site 133", "atoms_with_no_defect": "In24 Ga24 Zn24 O96", "side_Å": 13.05, "film's_density_g/cm³": 5.75}, "charge": "+1", "hydrogen_is": "a hydroxyl", "atoms_within_4_Å_of_the_defect_or_described_below,_by_their_numbers_in_this_cell,_xyz_in_Å": "H 168: 0.00 0.00 0.00; O 143: 0.76 -0.46 -0.42; O 133: -1.36 1.02 0.10; Zn 57: 2.14 0.91 -0.15; In 15: 0.52 -0.13 -2.52; Ga 46: -2.44 -0.01 -0.97; Zn 56: -1.27 -2.06 1.09; O 166: 0.07 -1.53 2.21; O 98: 1.15 1.87 -1.81; O 127: -2.33 -1.80 -0.43; In 1: -0.51 2.79 -0.91; O 118: -1.62 -0.61 -2.56; Zn 51: -1.96 1.86 1.80; Zn 64: 1.53 -2.60 1.63; O 73: 2.12 2.48 1.10; O 94: 0.30 -2.74 -2.29; Zn 61: -0.78 -0.39 3.48; O 81: -0.52 1.61 3.20; O 152: 2.35 -2.80 -0.10; Ga 38: -1.52 -2.67 -2.02; O 101: 3.31 0.01 1.79; O 114: -1.14 3.56 1.03; O 147: 3.80 0.30 -1.00", "about_this_form": ["A wider search in r²SCAN has since found a lower form at this site and charge."], "nuclei": [{"nucleus": "²H of atom 168", "is": "a hydroxyl's H", "neighbours_(and_how_many_O_each_metal_has)": "nearest O at 0.984 and 1.71 Å; its O has Zn at 1.97 Å (5 O), In at 2.13 Å (6 O)", "C_Q_MHz": {"r²SCAN": 0.229, "LAK": 0.227, "HSE06": 0.231}, "η": {"r²SCAN": 0.04, "LAK": 0.05, "HSE06": 0.05}}, {"nucleus": "¹⁷O of atom 143", "is": "a hydroxyl's O", "neighbours_(and_how_many_O_each_metal_has)": "Zn at 1.97 Å (5 O), In at 2.13 Å (6 O); H at 0.984 Å", "from_the_defect_Å": 0.98, "in_the_perfect_film": "Zn at 1.89 Å (4 O), Zn at 1.97 Å (5 O), In at 2.09 Å (6 O)", "moved_from_there_Å": 0.66, "in_the_perfect_film_in_r²SCAN": {"C_Q_MHz": 1.73, "η": 0.39}, "C_Q_MHz": {"r²SCAN": -4.56, "LAK": -4.84, "HSE06": -4.62}, "η": {"r²SCAN": 0.84, "LAK": 0.77, "HSE06": 0.84}}, {"nucleus": "⁶⁷Zn of atom 56", "is": "the most changed metal within 4 Å", "neighbours": "O at 1.82, 1.87 and 1.99 Å; nearest metal Zn at 2.90 Å", "from_the_defect_Å": 2.66, "in_the_perfect_film": "O at 1.89, 1.92, 2.03 and 2.14 Å; nearest metal Zn at 2.71 Å", "moved_from_there_Å": 1.77, "in_the_perfect_film_in_r²SCAN": {"C_Q_MHz": 25.8, "η": 0.44}, "C_Q_MHz": {"r²SCAN": 52.2, "LAK": 52.8, "HSE06": 53.1}, "η": {"r²SCAN": 0.68, "LAK": 0.66, "HSE06": 0.74}}], "other_atoms_within_4_Å": {"columns": "the atom (and its neighbours), its distance from the defect in Å, C_Q in MHz in the perfect film in r²SCAN, the same here in r²SCAN, LAK and HSE06, and η here in r²SCAN", "rows": ["O 133 (InGaZn, was InGaZn2) 1.70 -1.28 3.89 3.72 4.03 0.29", "Zn 57 (5 O) 2.33 -21.7 16.8 17.2 17.4 0.08", "In 15 (6 O) 2.58 -270 -199 -197 -209 0.91", "Ga 46 (4 O) 2.62 23.5 19.5 19.5 20.2 0.77", "O 166 (Zn3, was Zn4) 2.69 2.89 6.27 5.88 6.46 0.47", "O 98 (In2Zn2) 2.85 3.20 2.35 2.24 2.48 0.39", "O 127 (Ga2Zn, was InGa2Zn) 2.97 1.78 3.60 3.44 3.64 0.28", "In 1 (5 O, was 6 O) 2.98 -239 164 162 172 0.90", "O 118 (In2Ga2) 3.09 2.84 2.92 2.78 3.03 0.20", "Zn 51 (4 O) 3.25 -19.5 -18.4 -18.6 -19.1 0.93", "Zn 64 (4 O) 3.42 24.7 -22.4 -22.7 -23.7 0.65", "O 73 (InGaZn2, was In2Zn2) 3.44 4.35 -1.83 -1.67 -1.98 0.71", "O 94 (In2Ga2) 3.58 4.40 4.48 4.22 4.67 0.51", "Zn 61 (4 O) 3.59 20.5 16.7 16.9 17.3 0.54", "O 81 (InGaZn2) 3.62 3.12 2.81 2.55 2.99 0.60", "O 152 (InGaZn) 3.66 4.54 5.35 5.02 5.54 0.32", "Ga 38 (5 O) 3.68 -10.8 -9.6 -9.6 -10.0 0.47", "O 101 (InGaZn2) 3.76 2.94 2.61 2.45 2.72 0.40", "O 114 (In3Zn) 3.88 2.76 3.14 3.01 3.27 0.88", "O 147 (In2Zn2) 3.94 -2.43 -1.58 -1.53 -1.64 0.74"]}, "run_times": ["r²SCAN ground state, with core levels and field gradients, in VASP, 2 runs (168 to 169 atoms): 483 to 799 s each on 16 vCPUs (AMD EPYC, Intel Xeon).", "LAK ground state, with core levels and field gradients, in VASP (169 atoms): 978 s on 16 vCPUs (AMD EPYC).", "HSE06 ground state, with core levels and field gradients, in VASP (169 atoms): 3,031 s on 16 vCPUs (AMD EPYC)."]}